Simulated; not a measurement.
{"reaction": "[Pt(C₂H₇NO)(H₂O)₂]²⁺ ⇌ [Pt(C₂H₆NO)(H₂O)₂]⁺ + H⁺", "what": "Loss of a proton from Pt(II) with 1 × ethanolamine, at a net charge of +2", "ligand": {"name": "ethanolamine", "as_a_neutral_molecule": "C₂H₇NO", "SMILES_without_its_movable_protons,_and_with_its_donors_numbered": "[NH2:1]CC[O-:2]"}, "about": "An equilibrium in water at 25 °C and infinite dilution, of the sort that decides what wet etches, cleans and polishes dissolve and keep in solution. A complex here has one central atom, and is given in its lowest form found, with whatever number of bound waters that has. Ions and ligands are crossed to fill series, so many of these species would really precipitate, polymerise or react further, or form too slowly to be seen, and none of that is considered.", "series": ["Loss of a proton from M(II) with 1 × ethanolamine, at a net charge of +2", "Loss of a proton from Pt(II) with 1 × L, at a net charge of +2", "Loss of a proton from Pt(II) with n × ethanolamine, at a net charge of +2", "Loss of a proton from Pt(II) with 1 × ethanolamine, at a net charge of q"], "method": {"solvent": "There are two models of the water, both inside a continuum. The fuller one gives each solute 12 explicit outer waters, beyond any that are bound to its centre. The other has no outer waters. The continuum has no hydrogen bonds, and hydrates small or highly charged ions too weakly, so without outer waters a reaction that neutralises charge is often too favourable by many powers of ten.", "structures": "The learned potential OrbMol-v2, with a cheap continuum and corrections from DFT, searched the number of bound waters, the donors, the protons' places, the shape and the conformation. The lowest forms were then relaxed in B3LYP-D4 by PySCF, in C-PCM water with SMD's radii, with def2-SVP on H to F, def2-TZVP on heavier atoms (less the main groups' f functions), and diffuse functions on N, chalcogens and halogens. They were ranked by their free energy in ωB97M-V, the main method, less 8 kJ/mol for each bound water, which is our estimate of its gain from outer waters. The lowest was given outer waters, as were any close second and any likely form with one or two more bound waters, which may last only among outer ones. The lowest of those was then taken, by that method and the potential's vibrations, or by DFT's own where those were in doubt. It's used in every method. The model with no outer waters uses the form from which that cluster was begun, which needn't be its own lowest. Except under its clusters, a species is described below as it is with no outer waters.", "outer_waters": "The learned potential searched about 250 arrangements of the outer waters on that form, and B3LYP-D4 relaxed the whole of the likeliest cluster in which the solute keeps its protons and ligands. Its vibrations are from one-sided differences of DFT's forces, less the potential's estimate of their anharmonic error. A solute X has the chemical potential of X(H₂O)₁₂, less that of (H₂O)₁₂ at a twelfth of the liquid's concentration. One minimum so stands for the liquid's many arrangements. Bound waters may come off as it relaxes, which leaves more than 12 outer ones, and those further ones are subtracted at water's own chemical potential. The solute's conformation isn't searched again among the waters, so it may keep an inner hydrogen bond that they would really open. A free ligand, or an ion with only water's ligands, usually has the mean of two or three independent searches. Any CCSD(T) value with outer waters is ωB97M-V's, plus what CCSD(T) changes in the reaction without them, in which each proton is for this counted as H₃O⁺ less H₂O. There is none if a species has another form among the waters.", "free_energies": "All methods share the terms for nuclear motion: a rigid rotor with B3LYP-D4's unscaled harmonic vibrations, from differences of its forces, with Grimme's free-rotor entropy for modes under about 100 cm⁻¹. Small imaginary wavenumbers, which waters' nearly free turns often give, count as real. The terms include the spin's multiplicity and the symmetry number, which for a complex and its clusters is that of its donors on the nearest ideal polyhedron, halved if it's chiral and its ligand isn't. A linear complex has the whole molecule's, if that is larger. Other forms, conformers and orbital degeneracy aren't counted. Solutes are at 1 mol/L, and water is the pure liquid.", "energies": "Final energies are single points by PySCF, in the def2-TZVPD basis with density fitting, in SMD's continuum of water at 25 °C, with SMD18's radii for Br and I and at least 2 Å for each metal. Elements past Kr have def2's scalar-relativistic core potentials, and there is no other relativity, no spin–orbit coupling and no counterpoise correction. The second continuum is C-PCM, with 1.2 times the van der Waals radii (1.32 Å for H, and at least 2.4 Å for metals) and no surface tensions. The values in a vacuum are on the same structures. There most ions with two or more negative charges don't bind their last electrons, which only the basis holds in. CCSD(T) is a composite estimate of its basis limit in a vacuum, with ωB97M-V's solvation energy added: Hartree–Fock in quadruple zeta, MP2's correlation extrapolated from triple and quadruple zeta (both by PySCF), and Psi4's DLPNO-CCSD(T) less its local MP2 in triple zeta, with its normal cut-offs, but for a tight one on pairs and looser ones on triples. The bases are jun-cc-pV(n+d)Z for H, B to F and Al to Cl, cc-pwCVnZ for the d block, and aug-cc-pwCVnZ less its highest diffuse shell for the heavier p block, with core potentials from Cu on. The d block's outer cores and the heavier p block's d shells are correlated, and other cores are frozen. On 14 small reactions of ours, the local approximation was 0.014 eV (0.6% of their mean size) from canonical CCSD(T) on average, and at most 0.04 eV (3%), and bound every complex a little too weakly. ωB97M-V was repeated in def2-QZVPPD, as a check of the basis. Psi4 repeated ωB97M-V as a second code, with PCMSolver's IEF-PCM on the same spheres, in the median of five tilings. It began from PySCF's orbitals in a small basis, and took from PySCF SMD's surface tensions and any core potentials' integrals.", "water": "With outer waters, a water molecule's chemical potential is the step from (H₂O)₁₂ to (H₂O)₁₃, by the means of about 16 searches of each. Without them, it's that of one molecule in the continuum, at 55.34 mol/L.", "protons": "With outer waters, the proton's chemical potential is calculated, as the step from (H₂O)₁₂ to H⁺(H₂O)₁₂. Without them it isn't calculated: its hydration free energy is −1112.5 kJ/mol, which Tissandier and colleagues derived from measurements (as given by Kelly, Cramer and Truhlar, J. Phys. Chem. B 111, 408).", "properties": "Charges, spins and Wiberg's bond orders are of ωB97M-V's orbitals in SMD, in intrinsic atomic orbitals that are built on the free atoms' Hartree–Fock orbitals. The frontier levels are that calculation's too, where the lowest empty one is often a diffuse state, and the dipole is about the centre of mass.", "tests": "Of 464 species that were searched again with twice the starts, 13 came out over 14 kJ/mol lower with outer waters, which is 2.5 powers of ten in a constant, and 13 as much higher. The largest fall was 25 kJ/mol. Of 925 searches of outer waters on ions that had several, 1 ended over 25 kJ/mol above their middle one, or the lower of two. Such a stray is left out, but wouldn't be noticed in a complex with a ligand, which nearly always has only one. In 189 reactions with no outer waters, ωB97M-V/def2-QZVPPD was 2.9 kJ/mol from the main method on average (4.2% of their free energies' mean size). In 189 reactions with no outer waters, ωB97M-V by Psi4 was 0.9 kJ/mol from the main method on average (1.3% of their free energies' mean size).", "runs": "The runs below include those on rival forms, whose warnings needn't apply to the forms that are used."}, "results": [{"model": "with 12 outer waters", "equation": "[Pt(C₂H₇NO)(H₂O)₂]²⁺ ⇌ [Pt(C₂H₆NO)(H₂O)₂]⁺ + H⁺", "known_error": "Against 183 pKa values of complexes and oxoacids that were measured, or follow from measured constants, ωB97M-V's values with 12 outer waters were 1.6 powers of ten off on average (26% of their mean size), with a mean error of −0.3. The other methods' average misses were: PBE0-D3(BJ) 2.2, r²SCAN-D4 2.6, CCSD(T) 2.1 (on 81). Between like-charged cases that differ only in the ion or the ligand, the 1548 changes were off by 55% of their measured mean size, and 90% of the 1221 of a power of ten or more had the right sign. Within one oxidation state, the 563 changes were off by 80% of their measured mean size, and 85% of the 362 of a power of ten or more had the right sign. The check of ωB97M-V, whose marks were 2 powers of ten, 50% and 85%, was missed. For the 27 with this case's charges, the mean error was −0.4, with a standard deviation of 1.6. Too few have this ion or this ligand to give an error for those.", "scatter": "Independent searches of one solute's outer waters scatter by about 6 kJ/mol, which here is a standard deviation of about 1.4 in the value.", "pKa": {"ωB97M-V": 2.5, "PBE0-D3(BJ)": 1.7, "r²SCAN-D4": 1.6, "CCSD(T)": 1.6}, "agreement": "The 4 methods agree in sign, and span 0.9, or 36% of ωB97M-V's value. They share the structures and the model of the water, whose errors aren't in that spread."}, {"model": "with no outer waters", "equation": "[Pt(C₂H₇NO)(H₂O)₂]²⁺ ⇌ [Pt(C₂H₆NO)(H₂O)₂]⁺ + H⁺", "known_error": "Against 184 pKa values of complexes and oxoacids that were measured, or follow from measured constants, ωB97M-V's values with no outer waters were 3.7 powers of ten off on average (61% of their mean size), with a mean error of −1.6. The other methods' average misses were: PBE0-D3(BJ) 3.7, r²SCAN-D4 3.6, LC-ωPBE-D3(BJ) 3.8, CCSD(T) 4.3 (on 98). Between like-charged cases that differ only in the ion or the ligand, the 1583 changes were off by 91% of their measured mean size, and 87% of the 1256 of a power of ten or more had the right sign. Within one oxidation state, the 564 changes were off by 118% of their measured mean size, and 85% of the 363 of a power of ten or more had the right sign. The check of ωB97M-V, whose marks were 2 powers of ten, 50% and 85%, was missed. For the 27 with this case's charges, the mean error was −3.1, with a standard deviation of 2.6. Too few have this ion or this ligand to give an error for those.", "pKa": {"ωB97M-V": -1.6, "PBE0-D3(BJ)": 0.0, "r²SCAN-D4": -2.0, "LC-ωPBE-D3(BJ)": 1.4, "CCSD(T)": -0.9}, "agreement": "The 5 methods differ in sign, and span 3.4, or 212% of ωB97M-V's value. They share the structures and the model of the water, whose errors aren't in that spread.", "in_another_continuum": {"ωB97M-V in C-PCM": -5.1}, "repeats": {"ωB97M-V": -1.62, "ωB97M-V/def2-QZVPPD": -0.69, "ωB97M-V by Psi4": -1.72}}], "free_energy's_parts_kJ_per_mol": {"ωB97M-V energy in a vacuum": 581.4, "ωB97M-V SMD solvation": 573.5, "the protons' cited hydration": -1112.5, "B3LYP-D4 nuclear motion, with spin and symmetry": -51.6, "total with no outer waters": -9.2, "ωB97M-V change to the model with outer waters": 23.3, "total with 12 outer waters": 14.1}, "species": [{"species": "[Pt(C₂H₇NO)(H₂O)₂]²⁺", "spin": "singlet", "spins_tried": ["singlet"], "coordination_number": 4, "shape": "square planar", "opposite_each_other": ["H₂O and alcohol OH of C₂H₇NO", "H₂O and amine N of C₂H₇NO"], "bonds_to_the_centre": [{"donor": "amine N of C₂H₇NO", "B3LYP-D4_lengths_Å": [2.025], "ωB97M-V_bond_orders": [0.53]}, {"donor": "alcohol OH of C₂H₇NO", "B3LYP-D4_lengths_Å": [2.041], "ωB97M-V_bond_orders": [0.38]}, {"donor": "H₂O", "B3LYP-D4_lengths_Å": [2.049, 2.09], "ωB97M-V_bond_orders": [0.36, 0.3]}], "ωB97M-V_charges_e": {"Pt": 0.89, "C₂H₇NO": 0.64, "H₂O, on average": 0.23}, "the_ligands'_movable_protons_are_on": {"alcohol O, bound to the centre": 1}, "most_positive_proton": {"on": "O", "ωB97M-V_charge_e": 0.458, "B3LYP-D4_bond_length_Å": 0.976}, "ωB97M-V_levels_eV": {"highest filled": -10.088, "lowest empty": 0.316}, "ωB97M-V_dipole_D": 3.61, "ωB97M-V_SMD_solvation_energy_kJ_per_mol": -888.5, "CCSD_T1_diagnostic": 0.0138, "B3LYP-D4_zero_point_energy_kJ_per_mol": 407.2, "symmetry_number": 1, "searched": {"relaxations by the learned potential": 352, "constitutions ranked by DFT": 17, "forms that DFT began to relax": 8}, "other_forms": [{"form": "[Pt(C₂H₇NO)(H₂O)₃]²⁺", "spin": "singlet", "shape": "square planar", "donors": {"amine N of C₂H₇NO": 1, "H₂O": 3}, "the_ligands'_movable_protons_are_on": {"alcohol O": 1}, "free_energy_above_it_with_no_outer_waters_kJ_per_mol": {"ωB97M-V": 9.4, "PBE0-D3(BJ)": 5.2, "r²SCAN-D4": 3.6, "LC-ωPBE-D3(BJ)": 10.7}}], "B3LYP-D4_harmonic_wavenumbers_cm⁻¹": "68 102 105 153 166 188 214 288 326 437 462 480 517 575 608 649 683 756 797 852 869 898 985 1046 1058 1169 1191 1253 1291 1323 1385 1442 1449 1465 1574 1586 1605 3090 3094 3159 3172 3437 3502 3686 3702 3703 3753 3770", "B3LYP-D4_atoms_Å": "Pt 0.000 0.000 0.000; N 1.915 0.660 0.026; C 2.122 1.591 -1.124; C 0.911 2.483 -1.236; O -0.247 1.578 -1.271; H 2.586 -0.116 -0.020; H 2.090 1.145 0.916; H 2.244 0.983 -2.029; H 3.029 2.192 -0.966; H 0.912 3.066 -2.166; H 0.803 3.145 -0.365; O 0.412 -1.593 1.220; O -1.986 -0.647 -0.071; H -1.080 2.073 -1.150; H -0.240 -2.315 1.132; H 0.413 -1.346 2.164; H -2.561 -0.164 0.551; H -2.397 -0.543 -0.948", "forms_compared_with_outer_waters": {"about": "Each is from its own search, and as DFT left it. Their free energies are by ωB97M-V and the learned potential's vibrations, and are unsure by about 10 kJ/mol. ", "forms": [{"form": "[Pt(C₂H₇NO)(H₂O)₂]²⁺", "spin": "singlet", "shape": "square planar", "donors": {"amine N of C₂H₇NO": 1, "alcohol OH of C₂H₇NO": 1, "H₂O": 2}, "the_ligands'_movable_protons_are_on": {"alcohol O, bound to the centre": 1}, "free_energy_kJ_per_mol": 0}, {"form": "[Pt(C₂H₇NO)(H₂O)₃]²⁺", "spin": "singlet", "shape": "square planar", "donors": {"amine N of C₂H₇NO": 1, "H₂O": 3}, "the_ligands'_movable_protons_are_on": {"alcohol O": 1}, "free_energy_kJ_per_mol": 15}]}, "its_clusters_with_outer_waters": [{"hydrogen_bonds_given_to_the_outer_waters": 7, "hydrogen_bonds_taken_from_them": 1, "ωB97M-V_charge_on_them_e": 0.57, "B3LYP-D4_bonds_to_the_centre_Å": {"amine N of C₂H₇NO": [2.033], "alcohol OH of C₂H₇NO": [2.045], "H₂O": [2.04, 2.08]}, "ωB97M-V_chemical_potential_less_that_with_no_outer_waters_kJ_per_mol": -50.8}], "the_first_cluster's_B3LYP-D4_atoms_Å": "Pt 0.000 0.000 0.000; N 1.958 0.373 0.401; C 2.525 1.216 -0.686; C 1.493 2.249 -1.073; O 0.259 1.524 -1.339; H 2.503 -0.508 0.486; H 2.015 0.867 1.304; H 2.754 0.563 -1.538; H 3.454 1.700 -0.348; H 1.778 2.792 -1.985; H 1.311 2.962 -0.255; O -0.118 -1.542 1.331; O -2.005 -0.338 -0.440; H -0.554 2.188 -1.401; H -1.060 -1.758 1.621; H 0.376 -1.320 2.179; H -2.574 0.012 0.306; H -2.322 0.085 -1.288; O -0.318 0.338 -3.848; H 0.086 0.739 -3.050; H -0.048 0.911 -4.582; O -2.760 0.779 -2.737; H -1.973 0.590 -3.309; H -3.536 0.427 -3.200; O 1.564 1.753 3.082; H 0.664 2.122 2.937; H 1.992 2.325 3.736; O -2.526 -2.079 2.253; H -3.013 -2.720 1.712; H -2.997 -1.224 2.128; O -3.313 0.508 1.727; H -2.594 1.063 2.101; H -4.045 1.137 1.535; O 1.208 -0.887 3.515; H 1.347 0.096 3.463; H 0.709 -1.044 4.331; O -1.057 2.143 2.260; H -0.695 1.608 1.521; H -1.522 2.888 1.813; O -5.094 2.551 1.131; H -5.631 2.483 0.325; H -5.710 2.840 1.823; O -1.704 3.055 -1.595; H -2.092 3.347 -0.732; H -2.336 2.418 -1.991; O 3.644 -2.149 3.243; H 2.769 -1.735 3.438; H 3.616 -3.017 3.673; O -2.677 3.868 0.824; H -2.760 4.829 0.923; H -3.584 3.502 0.952; O 3.471 -2.085 0.509; H 3.559 -2.208 1.487; H 2.896 -2.808 0.217"}, {"species": "[Pt(C₂H₆NO)(H₂O)₂]⁺", "spin": "singlet", "spins_tried": ["singlet"], "coordination_number": 4, "shape": "square planar", "opposite_each_other": ["H₂O and alcohol O of C₂H₆NO", "H₂O and amine N of C₂H₆NO"], "bonds_to_the_centre": [{"donor": "alcohol O of C₂H₆NO", "B3LYP-D4_lengths_Å": [1.982], "ωB97M-V_bond_orders": [0.55]}, {"donor": "amine N of C₂H₆NO", "B3LYP-D4_lengths_Å": [2.026], "ωB97M-V_bond_orders": [0.52]}, {"donor": "H₂O", "B3LYP-D4_lengths_Å": [2.103, 2.112], "ωB97M-V_bond_orders": [0.28, 0.27]}], "ωB97M-V_charges_e": {"Pt": 0.82, "C₂H₆NO": -0.21, "H₂O, on average": 0.2}, "most_positive_proton": {"on": "O", "ωB97M-V_charge_e": 0.449, "B3LYP-D4_bond_length_Å": 0.974}, "ωB97M-V_levels_eV": {"highest filled": -8.898, "lowest empty": 0.568}, "ωB97M-V_dipole_D": 8.88, "ωB97M-V_SMD_solvation_energy_kJ_per_mol": -315.0, "CCSD_T1_diagnostic": 0.016, "B3LYP-D4_zero_point_energy_kJ_per_mol": 372.8, "symmetry_number": 1, "searched": {"relaxations by the learned potential": 176, "constitutions ranked by DFT": 14, "forms that DFT began to relax": 9}, "other_forms": [{"form": "[Pt(C₂H₇NO)(OH)(H₂O)]⁺", "spin": "singlet", "shape": "square planar", "donors": {"amine N of C₂H₇NO": 1, "alcohol OH of C₂H₇NO": 1, "H₂O": 1, "OH": 1}, "the_ligands'_movable_protons_are_on": {"alcohol O, bound to the centre": 1}, "free_energy_above_it_with_no_outer_waters_kJ_per_mol": {"ωB97M-V": 2.9, "PBE0-D3(BJ)": 3.9, "r²SCAN-D4": 4.3, "LC-ωPBE-D3(BJ)": 2.5}}, {"form": "[Pt(C₂H₇NO)(OH)(H₂O)₂]⁺", "spin": "singlet", "shape": "square planar", "donors": {"amine N of C₂H₇NO": 1, "H₂O": 2, "OH": 1}, "the_ligands'_movable_protons_are_on": {"alcohol O": 1}, "free_energy_above_it_with_no_outer_waters_kJ_per_mol": {"ωB97M-V": 12.8, "PBE0-D3(BJ)": 11.2, "r²SCAN-D4": 10.2, "LC-ωPBE-D3(BJ)": 14.4}}], "B3LYP-D4_harmonic_wavenumbers_cm⁻¹": "104 150 156 166 166 175 215 300 336 413 421 499 574 601 612 619 760 763 774 896 897 1020 1040 1064 1170 1192 1278 1309 1361 1405 1451 1462 1573 1593 1596 2979 3065 3078 3142 3444 3509 3713 3718 3780 3785", "B3LYP-D4_atoms_Å": "Pt 0.000 0.000 0.000; N -1.110 -1.477 -0.830; C -0.172 -2.514 -1.368; C 1.016 -1.765 -1.946; O 1.504 -0.840 -0.980; H -1.670 -1.081 -1.594; H -1.778 -1.895 -0.172; H 0.141 -3.143 -0.523; H -0.688 -3.137 -2.114; H 1.823 -2.468 -2.211; H 0.705 -1.241 -2.872; O -1.566 0.908 1.087; O 1.265 1.468 0.817; H -1.982 0.303 1.726; H -2.289 1.221 0.515; H 0.934 2.373 0.670; H 2.155 1.448 0.422", "forms_compared_with_outer_waters": {"about": "Each is from its own search, and as DFT left it. Their free energies are by ωB97M-V and the learned potential's vibrations, and are unsure by about 10 kJ/mol. ", "forms": [{"form": "[Pt(C₂H₆NO)(H₂O)₂]⁺", "spin": "singlet", "shape": "square planar", "donors": {"amine N of C₂H₆NO": 1, "alcohol O of C₂H₆NO": 1, "H₂O": 2}, "free_energy_kJ_per_mol": 0}, {"form": "[Pt(C₂H₇NO)(OH)(H₂O)]⁺", "spin": "singlet", "shape": "square planar", "donors": {"amine N of C₂H₇NO": 1, "alcohol OH of C₂H₇NO": 1, "H₂O": 1, "OH": 1}, "the_ligands'_movable_protons_are_on": {"alcohol O, bound to the centre": 1}, "free_energy_kJ_per_mol": 9}, {"form": "[Pt(C₂H₇NO)(OH)(H₂O)₂]⁺", "spin": "singlet", "shape": "square planar", "donors": {"amine N of C₂H₇NO": 1, "H₂O": 2, "OH": 1}, "the_ligands'_movable_protons_are_on": {"alcohol O": 1}, "free_energy_kJ_per_mol": 11}]}, "its_clusters_with_outer_waters": [{"hydrogen_bonds_given_to_the_outer_waters": 6, "hydrogen_bonds_taken_from_them": 4, "ωB97M-V_charge_on_them_e": 0.2, "B3LYP-D4_bonds_to_the_centre_Å": {"alcohol O of C₂H₆NO": [2.008], "amine N of C₂H₆NO": [2.028], "H₂O": [2.081, 2.107]}, "ωB97M-V_chemical_potential_less_that_with_no_outer_waters_kJ_per_mol": -34.5}], "the_first_cluster's_B3LYP-D4_atoms_Å": "Pt 0.000 0.000 0.000; N -1.001 -1.696 -0.485; C -0.040 -2.673 -1.080; C 0.997 -1.886 -1.862; O 1.505 -0.850 -1.022; H -1.739 -1.460 -1.171; H -1.462 -2.117 0.337; H 0.440 -3.216 -0.255; H -0.579 -3.393 -1.713; H 1.829 -2.539 -2.172; H 0.540 -1.452 -2.771; O -1.551 0.870 1.081; O 1.173 1.703 0.404; H -1.709 0.392 1.957; H -2.403 0.887 0.556; H 0.616 2.522 0.468; H 1.832 1.807 -0.341; O 2.896 1.336 -1.576; H 2.456 0.440 -1.569; H 2.680 1.726 -2.436; O -3.630 1.167 -0.536; H -4.521 1.261 -0.166; H -3.371 2.070 -0.866; O -3.563 0.544 5.192; H -4.481 0.337 4.954; H -3.545 1.511 5.273; O 0.915 -2.967 2.798; H -0.010 -3.040 2.478; H 0.890 -2.187 3.395; O 0.798 -0.535 4.206; H 1.484 -0.066 3.655; H 1.059 -0.412 5.130; O -2.620 3.540 -1.352; H -1.972 3.689 -0.625; H -3.208 4.310 -1.335; O 2.868 -1.845 1.126; H 2.405 -1.519 0.311; H 2.166 -2.311 1.635; O 2.649 0.521 2.546; H 2.160 1.071 1.901; H 2.823 -0.317 2.046; O -1.783 -0.411 3.333; H -0.879 -0.396 3.737; H -2.412 -0.057 4.007; O -3.162 -0.890 -2.321; H -2.824 -0.511 -3.146; H -3.384 -0.113 -1.757; O -0.793 3.499 0.749; H -1.210 2.698 1.138; H -0.764 4.161 1.456; O -1.809 -2.826 2.073; H -2.464 -3.466 2.388; H -1.946 -2.006 2.607"}], "run_times": ["a search by a learned potential (OrbMol-v2, with a cheap continuum), with single points and forces by B3LYP-D4 in C-PCM water in PySCF, 3 runs (21 to 24 atoms): 247 to 464 s each on 8 vCPUs (AMD EPYC, Intel Xeon).", "relaxation of the likeliest forms by B3LYP-D4 in C-PCM water, in PySCF, 2 runs (20 to 21 atoms): 332 to 355 s each on 8 vCPUs (AMD EPYC).", "a search by a learned potential (OrbMol-v2, with a cheap continuum), with single points by B3LYP-D4 in C-PCM water in PySCF (3 atoms): 18 s on 8 vCPUs (AMD EPYC).", "relaxation of the likeliest forms by B3LYP-D4 in C-PCM water, in PySCF (3 atoms): 17 s on 4 vCPUs (AMD EPYC).", "vibrations by B3LYP-D4 in C-PCM water, in PySCF (3 atoms): 5 s on 4 vCPUs (AMD EPYC).", "def2-TZVPD single points in PySCF, in four functionals in SMD water, and in ωB97M-V also in C-PCM and a vacuum, 9 runs (3 to 21 atoms): 11 to 466 s each on 4 vCPUs (AMD EPYC, Intel Xeon).", "vibrations by B3LYP-D4 in C-PCM water, in PySCF, 5 runs (17 to 21 atoms): 204 to 424 s each on 16 vCPUs (AMD EPYC, Intel Xeon).", "a search of outer waters by a learned potential (OrbMol-v2, with a cheap continuum), 5 runs (53 to 57 atoms): 868 to 1,207 s each on 32 vCPUs (AMD EPYC).", "relaxation with outer waters by B3LYP-D4 in C-PCM water, in PySCF, 5 runs (53 to 57 atoms): 424 to 1,059 s each on 16 vCPUs (AMD EPYC, Intel Xeon).", "def2-TZVPD single points in PySCF, in three functionals in SMD water, 5 runs (53 to 57 atoms): 1,081 to 1,371 s each on 16 vCPUs (AMD EPYC, Intel Xeon).", "vibrations with outer waters by B3LYP-D4 in C-PCM water, in PySCF, 4 runs (53 to 54 atoms): 1,942 to 3,308 s each on 32 vCPUs (AMD EPYC, Intel Xeon).", "ωB97M-V/def2-QZVPPD single point in SMD water, in PySCF (18 atoms): 204 s on 8 vCPUs (Intel Xeon).", "ωB97M-V/def2-QZVPPD single point in SMD water, in PySCF, 2 runs (3 to 17 atoms): 8 to 369 s each on 4 vCPUs (AMD EPYC)."]}